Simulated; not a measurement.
{"formula": "YPt2Al9", "space_group": "I4_1/amd", "property": "relaxed structure and formation energy", "method": {"name": "r²SCAN", "program": "dft", "known_error": "On alloys and other crystals with few anions or none in our tests, it missed measured formation enthalpies by 0.05 eV per atom and volumes by 1.5% on average. Its competing phases and elements may have used any of our builds. Put on one zero, their energies agreed within 0.13 meV per atom in nine of ten, but about one magnetic run in fifty ended in another state."}, "notes": ["A learned potential took the relaxation's first steps, and DFT finished it. No distortion of lower symmetry was looked for, except any that an order of spins or orbitals brings, so the crystal may be unstable against one.", "The values with spin–orbit coupling rest on a further run, with no atom moved. All the others leave it out.", "The hull is built from a list of measured and predicted phases of these elements, in the same method. Most of those were relaxed by a learned potential and then loosely by DFT, which in a few left the potential's cell as it was.", "In our tests the cohesive energies of 22 transition metals missed by 0.4 eV per atom on average, and a compound carries its elements' errors in proportion.", "The states at the Fermi level are averaged over about 0.1 eV.", "A label such as Al1 counts that element's sites, in the structure's order.", "The formation energy is relative to hcp Y (ferromagnetic in r²SCAN, unlike the real metal; the moments lower that metal by about 40 meV per Y atom), fcc Pt and fcc Al.", "Our list of phases has no other structure of this formula, so none was compared."], "structure": {"origin_choice": 2, "cell": {"a": 10.665, "c": 7.029}, "sites": [["Y", "4a", 0, 0.75, 0.125], ["Pt", "8d", 0, 0, 0.5], ["Al", "4b", 0, 0.25, 0.375], ["Al", "32i", 0.1213, 0.0495, 0.1788]], "relaxed_in": "r²SCAN", "before_relaxation": {"source": "a calculated one from the Alexandria database", "space_group": "I4_1/amd", "origin_choice": 2, "cell": {"a": 10.696, "c": 7.144}, "sites": [["Y", "4a", 0, 0.75, 0.125], ["Pt", "8d", 0, 0, 0.5], ["Al", "4b", 0, 0.25, 0.375], ["Al", "32i", 0.1213, 0.0492, 0.1777]]}}, "values": {"formation_energy_eV_per_atom": -0.564, "energy_above_hull_meV_per_atom": 133, "cohesive_energy_eV_per_atom": 4.55, "band_gap_eV": 0.0, "states_at_fermi_level_per_eV_per_atom": 0.37, "unenhanced_sommerfeld_coefficient_mJ_per_K2_per_mol_of_atoms": 0.86, "density_g_per_cm3": 6.0, "volume_Å3_per_atom": 16.66, "magnetic_order": "none", "formation_energy_with_spin_orbit_eV_per_atom": -0.559, "band_gap_with_spin_orbit_eV": 0.0, "states_at_fermi_level_with_spin_orbit_per_eV_per_atom": 0.37, "dimensions_of_bonding": 3, "is_polar": false, "nearest_neighbours_Å": {"Al–Al": 2.59, "Pt–Al": 2.59, "Y–Al": 3.29}, "neighbours": {"Y": "18 Al (8 at 3.29, 8 at 3.47 and 2 at 3.51 Å)", "Pt": "10 Al (4 at 2.59, 4 at 2.66 and 2 at 2.81 Å)", "Al1": "4 Pt at 2.81 Å, 8 Al at 2.85 Å and 2 Y at 3.51 Å", "Al2": "8 Al at 2.59 to 3.01 Å, 2 Pt at 2.59 and 2.66 Å and 2 Y at 3.29 and 3.47 Å"}, "shortest_distances_of_other_pairs_Å": {"Y–Pt": 3.75}, "lowest_mixture_of_other_formulas": [{"formula": "Y4Pt9Al24", "space_group": "P-1", "share_of_atoms": 0.685, "formation_energy_eV_per_atom": -0.993, "structure_is_by_analogy": true}, {"formula": "Al", "share_of_atoms": 0.278}, {"formula": "YAl3", "space_group": "P6_3/mmc", "share_of_atoms": 0.037, "formation_energy_eV_per_atom": -0.468, "structure_is_from": "the Materials Project"}], "energy_above_that_mixture_meV_per_atom": 133}, "notes_on_the_results": {"notes": ["No lower state came from starting with parallel or opposed spins."]}, "run_times": {"relaxation_and_ground_state": ["The learned potential PET-MAD, first guess at the structure, which DFT may not use (24 atoms): 19 s on 4 vCPUs (Intel Xeon).", "r²SCAN single point, 2 runs (24 atoms): 10 s (96 k-points, light settings) and 23 s (32 k-points, spin-polarised) on 4 vCPUs (Intel Xeon).", "r²SCAN single point, 8 runs: from 6 s (24 atoms, 6×6×6 k-mesh, light settings) to 43 s (48 atoms, 108 k-points, spin-polarised, light settings) on 16 vCPUs, summing to 2.6 min.", "r²SCAN relaxation, 2 runs (24 atoms): 11 s (96 k-points, 6 steps) and 19 s (256 k-points, 5 steps) on 16 vCPUs (Intel Xeon).", "r²SCAN single point with band energies (24 atoms, 108 k-points, bands at 81 k-points): 11 s on 16 vCPUs (Intel Xeon).", "r²SCAN single point with density of states (24 atoms, 45 k-points, 360-point k-mesh for the density of states): 11 s on 16 vCPUs (Intel Xeon).", "r²SCAN+SOC single point with density of states (24 atoms, 45 k-points, 360-point k-mesh for the density of states): 14 s on 16 vCPUs (AMD EPYC).", "Together these used 63 vCPU-minutes."]}}